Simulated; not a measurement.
{"material": "Ru(0001) on PbWO₄(001) (scheelite structure)", "family": "metal films on oxides and halides", "design": {"metal": "Ru(0001)", "substrate": "PbWO4(001)"}, "interface": "Ru(0001) on PbWO₄(001) (scheelite structure)", "metal_structure": "hcp", "model": "A clean film on a clean face, at 0 K. It is strained to a common cell with at least six of its atoms to a layer, and never to a smaller one or a multiple of that, even where the two lattices match, so it usually meets the face at many different sites. The work of adhesion is the work to part them, or twice the metal's surface energy if that is less. The contact angle follows from it by the Young–Dupré equation.", "method": "r²SCAN+rVV10 with PAW at 450 eV, in the DFT code. The learned potential PET-MAD searched for the face's reconstruction and the film's placing, and DFT relaxed the lowest that it found, with the ceramic's lower half held and the film's outer layers rigid. There is no dipole correction. Each material's crystal and surface energy, and an insulator's band edges, were calculated once beforehand, and aren't among this design's timed runs.", "check_against_measurements": {"summary": "The work of adhesion was compared with published wetting, mostly read at second hand (Harding 1970, Ogino 1973, Li 1992, Gladkikh 2015, and others). Nearly all is of liquid drops, whose works were divided by 0.78, the median ratio of the liquids' measured tensions to the calculated surface energies. On 46 pairs, changes were 0.73 J/m² off, against 0.84 for predicting none, but changes of substrate alone were no better than predicting none, and Fe, Co and Ni on silica came out about 1 J/m² too low. So the least change is supported only for a change of metal. A single contact angle, fitted to all pairs, does better, at 0.60. Pairs that reacted in the laboratory were left out, though some are allowed here, such as Ti on MgO. The angle was not scored, and the height and the barrier are unchecked. Three pairs that were found later, on Y₂O₃ and BaTiO₃, were missed by 0.4 to 0.6 J/m², and leave those figures nearly as they are. Only 16 of the listed crystals were compared, so the rest are unchecked, as are films of Sb, Bi and compounds.", "properties": {"work of adhesion": {"bar": "missed, with an error in a change of 0.73 J/m² where at most 0.45 was allowed, and 73% of signs right where 80% were needed", "least_change_taken_as_resolved": "0.8 J/m²"}}, "failed": {"a work of adhesion's change between two substrates": "an error in a change of 0.68 J/m², against a bar of 0.45 and 0.60 for predicting no change"}}, "warnings": ["There is no Hubbard U, and no spin unless the metal is a magnet, so electrons that pass to the oxide's cations are poorly described.", "There is no spin–orbit coupling, which weakens the bonds of metallic bismuth, and lowers the conduction edge of a compound of lead or bismuth."], "caution": "Some of these results are doubtful; see the notes after them.", "work_of_adhesion_J_per_m2": 1.1, "work_to_part_J_per_m2": 1.1, "work_to_part_before_sides_relax_J_per_m2": 1.54, "work_to_part_by_PET_MAD_J_per_m2": 0.68, "given_back_as_sides_relax_J_per_m2": {"film": 0.04, "ceramic": 0.41}, "contact_angle_degrees": 131, "metal_surface_energy_J_per_m2": 3.24, "ceramic_surface_energy_mean_of_both_faces_J_per_m2": 0.52, "first_layer_above_highest_ceramic_atom_angstrom": 1.88, "first_layer_to_nearest_ceramic_atom": {"Ru–O": {"least_angstrom": 2.1, "mean_angstrom": 2.7, "film_atoms": 14, "film_atoms_near_the_least": 7, "near_means_within_angstrom": 0.35}, "Ru–Pb": {"least_angstrom": 2.99, "mean_angstrom": 3.53, "film_atoms": 14, "film_atoms_near_the_least": 6, "near_means_within_angstrom": 0.35}, "Ru–W": {"least_angstrom": 2.69, "mean_angstrom": 3.73, "film_atoms": 14, "film_atoms_near_the_least": 1, "near_means_within_angstrom": 0.35}}, "in_the_top_angstrom_of_a_cell_of_the_bare_face": "2 O and 1 Pb", "area_angstrom2": 89.2, "film_principal_strains": [0.049, -0.035], "angle_as_laid_between_film_shortest_in_plane_bond_and_face_shortest_repeat_degrees": 0.0, "k_mesh": [5, 2, 1], "electron_barrier_with_HSE06_edges_eV": 1.81, "ceramic_HSE06_gap_on_its_mesh_eV": 4.36, "barrier_range_over_the_middle_atoms_eV": 0.48, "barrier_definition": "The bulk's HSE06 conduction edge, lined up on the electrostatic potential at the slab's middle atoms, less the slab's r²SCAN+rVV10 Fermi level. The range is the span of those atoms' line-ups. That span is between single sites of a thin, relaxed slab, and isn't the mean's error. In 173 test designs the innermost atoms alone moved the mean by at most about 0.25 eV.", "bulk_HSE06_and_r2SCAN_edges_seconds_on_16_CPUs": 376, "crystals": ["PbWO₄ is indexed in I41/a, with a = 5.452 Å, c = 11.933 Å, as DFT relaxed it. It started from the Crystallography Open Database's entry 9009813, which PET-MAD relaxed first."], "structure_relaxed_by_PET_MAD": {"cell_angstrom": [[5.452, 0.0, 0.0], [0.0, 16.357, 0.0], [0.0, 0.0, 30.235]], "elements": ["O", "O", "O", "O", "O", "O", "Pb", "Pb", "Pb", "W", "W", "W", "O", "O", "O", "O", "O", "O", "O", "O", "O", "O", "O", "O", "Pb", "Pb", "Pb", "W", "W", "W", "O", "O", "O", "O", "O", "O", "O", "O", "O", "O", "O", "O", "Pb", "Pb", "Pb", "W", "W", "W", "O", "O", "O", "O", "O", "O", "O", "O", "O", "O", "O", "O", "Pb", "Pb", "Pb", "W", "W", "W", "O", "O", "O", "O", "O", "O", "Ru", "Ru", "Ru", "Ru", "Ru", "Ru", "Ru", "Ru", "Ru", "Ru", "Ru", "Ru", "Ru", "Ru", "Ru", "Ru", "Ru", "Ru", "Ru", "Ru", "Ru", "Ru", "Ru", "Ru", "Ru", "Ru", "Ru", "Ru", "Ru", "Ru", "Ru", "Ru", "Ru", "Ru", "Ru", "Ru", "Ru", "Ru", "Ru", "Ru", "Ru", "Ru", "Ru", "Ru", "Ru", "Ru", "Ru", "Ru", "Ru", "Ru", "Ru", "Ru", "Ru", "Ru", "Ru", "Ru"], "positions_angstrom": [[0.745, 4.11, 5.5], [0.745, 9.562, 5.5], [0.745, 15.014, 5.5], [4.527, 1.806, 5.535], [4.527, 7.258, 5.535], [4.527, 12.71, 5.535], [2.811, 0.134, 6.462], [2.811, 5.586, 6.462], [2.811, 11.039, 6.462], [0.048, 2.879, 6.525], [0.048, 8.331, 6.525], [0.048, 13.784, 6.525], [1.441, 1.945, 7.264], [1.441, 7.398, 7.264], [1.441, 12.85, 7.264], [4.336, 3.741, 7.633], [4.336, 9.194, 7.633], [4.336, 14.646, 7.633], [4.264, 0.895, 8.341], [4.264, 6.348, 8.341], [4.264, 11.8, 8.341], [1.381, 4.74, 8.387], [1.381, 10.192, 8.387], [1.381, 15.645, 8.387], [2.777, 2.765, 9.351], [2.777, 8.217, 9.351], [2.777, 13.67, 9.351], [0.021, 16.353, 9.331], [0.021, 5.448, 9.331], [0.021, 10.901, 9.331], [0.785, 1.264, 10.332], [0.785, 6.716, 10.332], [0.785, 12.168, 10.332], [4.668, 4.189, 10.332], [4.668, 9.641, 10.332], [4.668, 15.094, 10.332], [3.552, 1.257, 11.382], [3.558, 6.612, 11.424], [3.467, 12.205, 11.62], [1.899, 4.304, 11.448], [1.97, 9.637, 11.472], [1.943, 15.176, 11.6], [0.034, 2.751, 12.267], [-0.024, 8.16, 12.279], [0.045, 13.627, 12.39], [2.874, 16.4, 12.483], [2.733, 5.461, 12.492], [2.676, 10.888, 12.524], [1.772, 0.956, 13.6], [1.48, 6.345, 13.472], [1.359, 11.598, 13.509], [3.869, 4.429, 13.456], [3.898, 10.079, 13.558], [4.204, 15.565, 13.34], [4.21, 1.862, 14.301], [3.905, 7.156, 14.094], [4.1, 12.918, 14.767], [1.37, 3.558, 14.292], [1.259, 8.841, 14.48], [1.52, 14.354, 14.627], [0.129, 0.026, 15.462], [-0.058, 5.234, 15.544], [-0.07, 10.792, 15.466], [2.763, 2.664, 15.04], [2.575, 7.787, 15.12], [2.812, 13.733, 15.689], [2.115, 1.547, 16.268], [2.004, 6.465, 16.201], [1.966, 12.283, 16.535], [3.419, 3.839, 16.224], [3.423, 8.833, 16.289], [3.56, 15.323, 16.26], [7.988, 13.231, 18.332], [5.28, 13.272, 18.423], [7.007, 10.86, 18.392], [8.534, 8.624, 18.378], [4.284, 10.919, 18.415], [5.752, 8.588, 18.424], [7.339, 6.251, 18.332], [8.889, 3.909, 18.341], [4.631, 6.244, 18.41], [6.119, 3.902, 18.406], [7.657, 1.552, 18.365], [4.96, 1.574, 18.416], [6.504, 15.562, 18.393], [3.788, 15.556, 18.334], [6.697, 14.036, 20.466], [3.932, 14.046, 20.423], [5.606, 11.663, 20.465], [7.115, 9.343, 20.443], [8.329, 11.666, 20.484], [4.382, 9.351, 20.473], [5.979, 6.983, 20.455], [7.507, 4.682, 20.423], [8.664, 7.017, 20.434], [4.769, 4.662, 20.447], [6.331, 2.329, 20.462], [9.024, 2.35, 20.426], [5.157, 16.338, 20.438], [7.898, 16.352, 20.432], [8.124, 13.233, 22.607], [5.397, 13.233, 22.607], [6.955, 10.897, 22.607], [8.513, 8.56, 22.607], [4.229, 10.897, 22.607], [5.787, 8.56, 22.607], [7.345, 6.223, 22.607], [8.902, 3.886, 22.607], [4.618, 6.223, 22.607], [6.176, 3.886, 22.607], [7.734, 1.55, 22.607], [5.008, 1.55, 22.607], [6.566, 15.57, 22.607], [3.84, 15.57, 22.607], [6.696, 14.012, 24.735], [3.969, 14.012, 24.735], [5.527, 11.676, 24.735], [7.085, 9.339, 24.735], [8.253, 11.676, 24.735], [4.359, 9.339, 24.735], [5.917, 7.002, 24.735], [7.474, 4.665, 24.735], [8.643, 7.002, 24.735], [4.748, 4.665, 24.735], [6.306, 2.329, 24.735], [9.032, 2.329, 24.735], [5.138, 16.349, 24.735], [7.864, 16.349, 24.735]]}, "structure_relaxed_by_DFT": {"cell_angstrom": [[5.452, 0.0, 0.0], [0.0, 16.357, 0.0], [0.0, 0.0, 30.235]], "elements": ["O", "O", "O", "O", "O", "O", "Pb", "Pb", "Pb", "W", "W", "W", "O", "O", "O", "O", "O", "O", "O", "O", "O", "O", "O", "O", "Pb", "Pb", "Pb", "W", "W", "W", "O", "O", "O", "O", "O", "O", "O", "O", "O", "O", "O", "O", "Pb", "Pb", "Pb", "W", "W", "W", "O", "O", "O", "O", "O", "O", "O", "O", "O", "O", "O", "O", "Pb", "Pb", "Pb", "W", "W", "W", "O", "O", "O", "O", "O", "O", "Ru", "Ru", "Ru", "Ru", "Ru", "Ru", "Ru", "Ru", "Ru", "Ru", "Ru", "Ru", "Ru", "Ru", "Ru", "Ru", "Ru", "Ru", "Ru", "Ru", "Ru", "Ru", "Ru", "Ru", "Ru", "Ru", "Ru", "Ru", "Ru", "Ru", "Ru", "Ru", "Ru", "Ru", "Ru", "Ru", "Ru", "Ru", "Ru", "Ru", "Ru", "Ru", "Ru", "Ru", "Ru", "Ru", "Ru", "Ru", "Ru", "Ru", "Ru", "Ru", "Ru", "Ru", "Ru", "Ru"], "positions_angstrom": [[0.745, 4.11, 5.5], [0.745, 9.562, 5.5], [0.745, 15.014, 5.5], [4.527, 1.806, 5.535], [4.527, 7.258, 5.535], [4.527, 12.71, 5.535], [2.811, 0.134, 6.462], [2.811, 5.586, 6.462], [2.811, 11.039, 6.462], [0.048, 2.879, 6.525], [0.048, 8.331, 6.525], [0.048, 13.784, 6.525], [1.441, 1.945, 7.264], [1.441, 7.398, 7.264], [1.441, 12.85, 7.264], [4.336, 3.741, 7.633], [4.336, 9.194, 7.633], [4.336, 14.646, 7.633], [4.264, 0.895, 8.341], [4.264, 6.348, 8.341], [4.264, 11.8, 8.341], [1.381, 4.74, 8.387], [1.381, 10.192, 8.387], [1.381, 15.645, 8.387], [2.777, 2.765, 9.351], [2.777, 8.217, 9.351], [2.777, 13.67, 9.351], [0.021, 16.353, 9.331], [0.021, 5.448, 9.331], [0.021, 10.901, 9.331], [0.785, 1.264, 10.332], [0.785, 6.716, 10.332], [0.785, 12.168, 10.332], [4.668, 4.189, 10.332], [4.668, 9.641, 10.332], [4.668, 15.094, 10.332], [3.553, 1.243, 11.292], [3.562, 6.633, 11.33], [3.498, 12.216, 11.495], [1.908, 4.291, 11.359], [1.971, 9.649, 11.388], [1.92, 15.162, 11.502], [0.025, 2.776, 12.3], [-0.018, 8.143, 12.329], [0.034, 13.628, 12.445], [2.845, 16.395, 12.394], [2.727, 5.476, 12.401], [2.701, 10.908, 12.42], [1.729, 0.933, 13.497], [1.449, 6.319, 13.362], [1.408, 11.623, 13.424], [3.864, 4.478, 13.377], [3.916, 10.113, 13.459], [4.146, 15.552, 13.277], [4.171, 1.859, 14.194], [3.838, 7.225, 13.978], [4.081, 12.918, 14.646], [1.356, 3.534, 14.24], [1.228, 8.815, 14.478], [1.456, 14.374, 14.571], [0.115, -0.004, 15.432], [-0.014, 5.174, 15.633], [-0.057, 10.833, 15.433], [2.747, 2.64, 14.985], [2.586, 7.815, 15.103], [2.781, 13.707, 15.582], [2.124, 1.469, 16.173], [2.065, 6.418, 16.117], [1.956, 12.23, 16.404], [3.417, 3.819, 16.145], [3.469, 8.919, 16.193], [3.557, 15.274, 16.174], [8.012, 13.199, 18.214], [5.313, 13.266, 18.308], [6.978, 10.858, 18.308], [8.53, 8.594, 18.293], [4.268, 10.897, 18.314], [5.744, 8.57, 18.31], [7.337, 6.23, 18.245], [8.88, 3.878, 18.269], [4.622, 6.229, 18.313], [6.115, 3.887, 18.305], [7.666, 1.536, 18.28], [4.975, 1.57, 18.313], [6.505, 15.543, 18.301], [3.795, 15.53, 18.245], [6.711, 14.014, 20.354], [3.954, 14.006, 20.312], [5.556, 11.668, 20.331], [7.103, 9.315, 20.329], [8.295, 11.653, 20.379], [4.394, 9.33, 20.347], [5.941, 6.985, 20.331], [7.49, 4.658, 20.326], [8.668, 6.994, 20.334], [4.776, 4.654, 20.342], [6.321, 2.324, 20.338], [9.042, 2.318, 20.325], [5.159, 16.332, 20.325], [7.882, 16.335, 20.33], [8.114, 13.222, 22.455], [5.387, 13.222, 22.455], [6.945, 10.886, 22.455], [8.503, 8.549, 22.455], [4.219, 10.886, 22.455], [5.777, 8.549, 22.455], [7.335, 6.212, 22.455], [8.892, 3.875, 22.455], [4.608, 6.212, 22.455], [6.166, 3.875, 22.455], [7.724, 1.539, 22.455], [4.998, 1.539, 22.455], [6.556, 15.559, 22.455], [3.83, 15.559, 22.455], [6.686, 14.001, 24.583], [3.959, 14.001, 24.583], [5.517, 11.664, 24.583], [7.075, 9.328, 24.583], [8.243, 11.664, 24.583], [4.349, 9.328, 24.583], [5.907, 6.991, 24.583], [7.464, 4.654, 24.583], [8.633, 6.991, 24.583], [4.738, 4.654, 24.583], [6.296, 2.318, 24.583], [9.022, 2.318, 24.583], [5.128, 16.338, 24.583], [7.854, 16.338, 24.583]]}, "notes_on_the_results": {"warnings": ["The ceramic's top, from which the height is taken, is at its highest O, and 0.20 Å above the bare face's. Of the atoms in its outer 1 Å, 1 of 6 O has risen by 0.20 Å, 3 of 3 Pb have risen by 0.17 to 0.37 Å and 1 of 1 W has risen by 0.43 Å. The rest have kept their heights within 0.1 Å.", "The ceramic itself would cleave for less than the work of adhesion, at 1.04 J/m²."]}, "run_times": ["search of a film's placings with PET-MAD (128 atoms): 153 s on 16 vCPUs (AMD EPYC).", "r²SCAN+rVV10 relaxation of a slab, 5 runs (56 to 128 atoms): 105 to 687 s each on 16 vCPUs (AMD EPYC, Intel Xeon).", "r²SCAN+rVV10 levels of a slab (128 atoms): 93 s on 16 vCPUs (AMD EPYC)."]}